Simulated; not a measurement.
{"material": "amorphous B₀.₆Al₀.₄O₁.₅ on SiGe", "family": "amorphous insulators on silicon, germanium and other cubic channels", "design": {"channel": "SiGe", "host": "B", "guest": "Al", "share": 0.4, "nitrogen": 0}, "what": "one periodic stack of amorphous B₀.₆Al₀.₄O₁.₅ and SiGe(001), with two interfaces", "formula": "Al24B36Ge44O106Si44", "method": "A stack is periodic, with two abrupt interfaces on SiGe(001), and has no native oxide, interlayer, hydrogen or fixed charge. The insulator has just enough extra anions to take the electrons of the faces' cut bonds. The channel is an unstrained, ordered cell of eight atoms, and not a random alloy. The insulator was melted and quenched between the faces by the learned potential PET-MAD, with every mass set to 25 u, under restraints that keep the channel whole, its back bonds free of anions, the anions apart and the film unpolarised. Then r²SCAN relaxed it for up to about eight steps at one k-point, with the channel's inner planes held, and lined up the two sides by the potentials at their atoms. The insulator's edges are medians over 6 cells of the glass alone, which PET-MAD quenched and r²SCAN relaxed. They are from PBE0 with 1/ε∞ of exact exchange, in one snapshot of PET-MAD's zero-point and 300 K vibrations. The channel's edges are HSE06's at r²SCAN's lattice, with the valence edge raised as spin–orbit coupling raises r²SCAN's. The code is our DFT code, but for the channel's lattice and spin–orbit shift and the glass's ε∞, which are VASP's.", "check_against_measurements": {"summary": "This method failed its check, against internal photoemission from one group on 12 channels and photoemission from seven groups on silicon. Between channels, a change in the insulator's conduction edge over the channel's valence edge was 0.68 eV off (root mean square), where 0.5 was allowed and predicting no change gives 0.70. A change of insulator was 0.69 eV off for electrons, against 0.64, and 0.87 for holes, against 0.92. Without silica, both were about twice as far off as predicting no change. Against internal photoemission, the conduction edges of insulators other than silica lay 0.5 eV too low on silicon, on average, and 0.5 eV too high on germanium. Barriers for holes were 0.7 eV too high on average, and Al₂O₃'s and HfO₂'s on silicon 0.9 to 2.3 eV too high. Nine of the alloy channels weren't compared, SiGe among them. The channel's gap, which the barrier for electrons subtracts, is unchecked, as are the density, the permittivity and the bonds.", "properties": {}}, "caveats": ["The potential feels no long-range field, and it sets where the ions near the interface end up, and so the interface's dipole. Melting eight pairs again in r²SCAN moved their mean barriers by up to 0.7 eV, and the standard errors leave that out.", "A stack has a gap if r²SCAN gives it over 0.3 eV at its one k-point. The others are averaged in, and the mean is unsound if they are the majority.", "By our own rule, a cell is partly crystallised if its cations' strongest Bragg peak is over half a perfect crystal's. Glassy ones have 0.15 to 0.4 of it, and some lie between.", "The hybrid's gaps of these glasses can miss those of real films by about 2 eV either way. Silica's is 9.9 eV against a measured 8.9 (Afanas'ev and Stesmans, 2000)."], "this_stack": {"electron_barrier_ev": 5.273, "hole_barrier_ev": 2.666, "r2scan_gap_at_one_k_point_ev": 0.15}, "mean_of_all_stacks": {"electron_barrier_ev": 3.58, "hole_barrier_ev": 4.359, "percent_with_a_gap": 90.0}, "partly_crystallised": false, "strongest_bragg_peak_of_the_cations": 0.175, "mean_atom_of_the_channel_faces": {"bonds_to_insulator_anions": 1.875, "bonds_to_insulator_cations": 0.0, "bonds_along_the_face": 0.0, "share_with_under_four_bonds": 0.188}, "largest_force_left_ev_angstrom": 0.095, "quench_ps": 13.8, "structure_from_learned_potential": {"lattice_angstrom": [[11.106, 0.0, 0.0], [0.0, 11.106, 0.0], [0.0, 0.0, 33.704]], "sites_fractional": [["Si", 0.0276, 0.0191, 0.4145], ["Ge", 0.2361, 0.2319, 0.4082], ["Si", 0.9785, 0.4887, 0.4092], ["Ge", 0.2725, 0.7735, 0.41], ["Si", 0.4784, 0.9873, 0.4074], ["Ge", 0.7764, 0.2748, 0.4105], ["Si", 0.5299, 0.5262, 0.4133], ["Ge", 0.7431, 0.7464, 0.4143], ["Si", 0.119, 0.3775, 0.371], ["Ge", 0.3745, 0.1226, 0.3662], ["Si", 0.1201, 0.878, 0.3709], ["Ge", 0.3863, 0.6249, 0.3711], ["Si", 0.6216, 0.3789, 0.3714], ["Ge", 0.886, 0.1221, 0.3721], ["Si", 0.6202, 0.8759, 0.3702], ["Ge", 0.8748, 0.628, 0.369], ["Si", 0.0038, 0.2505, 0.3295], ["Ge", 0.2444, 0.9981, 0.328], ["Si", 0.0034, 0.75, 0.33], ["Ge", 0.2479, 0.502, 0.3312], ["Si", 0.5043, 0.2509, 0.3299], ["Ge", 0.7484, 0.0027, 0.3311], ["Si", 0.5047, 0.751, 0.3287], ["Ge", 0.7459, 0.5006, 0.3291], ["Si", 0.1223, 0.125, 0.2883], ["Ge", 0.3778, 0.375, 0.2883], ["Si", 0.1223, 0.625, 0.2883], ["Ge", 0.3778, 0.875, 0.2883], ["Si", 0.6223, 0.125, 0.2883], ["Ge", 0.8778, 0.375, 0.2883], ["Si", 0.6223, 0.625, 0.2883], ["Ge", 0.8778, 0.875, 0.2883], ["Si", 0.0027, 0.0, 0.2471], ["Ge", 0.2472, 0.25, 0.2471], ["Si", 0.0027, 0.5, 0.2471], ["Ge", 0.2472, 0.75, 0.2471], ["Si", 0.5027, 0.0, 0.2471], ["Ge", 0.7472, 0.25, 0.2471], ["Si", 0.5027, 0.5, 0.2471], ["Ge", 0.7472, 0.75, 0.2471], ["Si", 0.1223, 0.375, 0.2059], ["Ge", 0.3778, 0.125, 0.2059], ["Si", 0.1223, 0.875, 0.2059], ["Ge", 0.3778, 0.625, 0.2059], ["Si", 0.6223, 0.375, 0.2059], ["Ge", 0.8778, 0.125, 0.2059], ["Si", 0.6223, 0.875, 0.2059], ["Ge", 0.8778, 0.625, 0.2059], ["Si", 0.0027, 0.25, 0.1648], ["Ge", 0.2472, 0.0, 0.1648], ["Si", 0.0027, 0.75, 0.1648], ["Ge", 0.2472, 0.5, 0.1648], ["Si", 0.5027, 0.25, 0.1648], ["Ge", 0.7472, 0.0, 0.1648], ["Si", 0.5027, 0.75, 0.1648], ["Ge", 0.7472, 0.5, 0.1648], ["Si", 0.1223, 0.125, 0.1236], ["Ge", 0.3778, 0.375, 0.1236], ["Si", 0.1223, 0.625, 0.1236], ["Ge", 0.3778, 0.875, 0.1236], ["Si", 0.6223, 0.125, 0.1236], ["Ge", 0.8778, 0.375, 0.1236], ["Si", 0.6223, 0.625, 0.1236], ["Ge", 0.8778, 0.875, 0.1236], ["Si", 0.0074, 0.9965, 0.0807], ["Ge", 0.2488, 0.2494, 0.0846], ["Si", 0.996, 0.5029, 0.0818], ["Ge", 0.2476, 0.7512, 0.0807], ["Si", 0.5069, 0.9977, 0.0828], ["Ge", 0.7527, 0.2465, 0.0804], ["Si", 0.5045, 0.497, 0.084], ["Ge", 0.7568, 0.7415, 0.0814], ["Si", 0.1138, 0.3664, 0.046], ["Ge", 0.3837, 0.1298, 0.0455], ["Si", 0.1226, 0.872, 0.0364], ["Ge", 0.3835, 0.621, 0.0434], ["Si", 0.625, 0.3785, 0.0427], ["Ge", 0.8911, 0.1248, 0.0372], ["Si", 0.6282, 0.8684, 0.043], ["Ge", 0.8848, 0.6251, 0.0341], ["Si", 0.0344, 0.2359, 0.9973], ["Ge", 0.2418, 0.0287, 0.0026], ["Si", 0.0113, 0.7489, 0.9891], ["Ge", 0.2246, 0.5101, 0.0095], ["Si", 0.51, 0.2479, 0.0042], ["Ge", 0.79, 0.9562, 0.0034], ["Si", 0.5153, 0.7353, 0.0035], ["Ge", 0.7161, 0.5237, 0.9975], ["O", 0.1388, 0.0713, 0.635], ["B", 0.0622, 0.8256, 0.8343], ["O", 0.6047, 0.2124, 0.6476], ["O", 0.3669, 0.3217, 0.8365], ["Al", 0.9234, 0.5149, 0.79], ["O", 0.6964, 0.2112, 0.5844], ["Al", 0.8511, 0.2187, 0.5904], ["O", 0.9785, 0.3225, 0.9633], ["O", 0.9635, 0.9555, 0.4517], ["B", 0.9225, 0.2952, 0.9267], ["O", 0.3144, 0.2745, 0.4491], ["O", 0.728, 0.4557, 0.9522], ["B", 0.4426, 0.2697, 0.7322], ["B", 0.7518, 0.9287, 0.5265], ["O", 0.5979, 0.1524, 0.9812], ["O", 0.4543, 0.7507, 0.6775], ["O", 0.7403, 0.8978, 0.8416], ["O", 0.677, 0.0023, 0.5055], ["B", 0.396, 0.58, 0.8994], ["B", 0.3882, 0.0388, 0.7027], ["O", 0.1154, 0.1865, 0.7776], ["B", 0.032, 0.6471, 0.5312], ["Al", 0.7938, 0.4989, 0.9074], ["Al", 0.1195, 0.367, 0.6579], ["B", 0.4548, 0.0205, 0.5438], ["Al", 0.1772, 0.7263, 0.7419], ["B", 0.1179, 0.5077, 0.8552], ["Al", 0.1512, 0.1084, 0.6864], ["O", 0.2985, 0.7995, 0.765], ["O", 0.3789, 0.8901, 0.4232], ["O", 0.2509, 0.6998, 0.6925], ["B", 0.949, 0.1084, 0.8905], ["B", 0.3843, 0.6781, 0.699], ["B", 0.8998, 0.0773, 0.7124], ["O", 0.1483, 0.7709, 0.8101], ["O", 0.9196, 0.1698, 0.5463], ["B", 0.6955, 0.4508, 0.8288], ["B", 0.0269, 0.1156, 0.543], ["O", 0.9658, 0.9854, 0.8983], ["O", 0.9612, 0.8551, 0.6282], ["Al", 0.2854, 0.1107, 0.8816], ["O", 0.6532, 0.794, 0.7019], ["O", 0.9085, 0.1314, 0.6271], ["O", 0.3238, 0.8681, 0.8333], ["O", 0.7336, 0.2258, 0.46], ["O", 0.0345, 0.782, 0.733], ["O", 0.894, 0.3801, 0.9007], ["O", 0.0328, 0.5719, 0.4435], ["B", 0.5963, 0.2176, 0.6068], ["O", 0.8688, 0.9134, 0.5131], ["Al", 0.0774, 0.0973, 0.8196], ["O", 0.8996, 0.6358, 0.7606], ["Al", 0.4694, 0.267, 0.5399], ["O", 0.1708, 0.5698, 0.7525], ["Al", 0.2654, 0.2483, 0.7968], ["O", 0.4475, 0.1068, 0.5189], ["O", 0.5823, 0.1817, 0.8441], ["O", 0.5375, 0.6943, 0.5749], ["O", 0.9372, 0.5709, 0.5249], ["O", 0.1953, 0.4172, 0.8608], ["O", 0.2203, 0.4609, 0.9572], ["O", 0.5429, 0.072, 0.4387], ["O", 0.6614, 0.7001, 0.8456], ["B", 0.6437, 0.8259, 0.8444], ["O", 0.0487, 0.7185, 0.5623], ["O", 0.0865, 0.5841, 0.886], ["B", 0.7144, 0.3032, 0.4948], ["O", 0.4338, 0.069, 0.88], ["O", 0.6098, 0.1422, 0.9115], ["B", 0.1865, 0.6139, 0.6679], ["Al", 0.5862, 0.8444, 0.5875], ["O", 0.3665, 0.3408, 0.713], ["Al", 0.8658, 0.8718, 0.8141], ["O", 0.6087, 0.6415, 0.984], ["O", 0.3401, 0.0024, 0.961], ["O", 0.2871, 0.2644, 0.9008], ["O", 0.8103, 0.4597, 0.8182], ["O", 0.8955, 0.5847, 0.6082], ["B", 0.6055, 0.614, 0.8668], ["O", 0.0148, 0.4138, 0.7612], ["O", 0.4465, 0.9933, 0.7955], ["O", 0.1761, 0.0194, 0.902], ["O", 0.7114, 0.8661, 0.558], ["O", 0.1286, 0.1185, 0.4241], ["Al", 0.1651, 0.612, 0.9349], ["O", 0.6337, 0.6249, 0.4201], ["O", 0.6038, 0.2602, 0.5085], ["B", 0.5411, 0.1273, 0.8768], ["B", 0.5705, 0.7993, 0.6729], ["O", 0.9822, 0.1572, 0.8556], ["Al", 0.0269, 0.2649, 0.7427], ["O", 0.2292, 0.3932, 0.7754], ["O", 0.23, 0.1301, 0.8332], ["O", 0.009, 0.0367, 0.6945], ["O", 0.9014, 0.1763, 0.7358], ["O", 0.1156, 0.6486, 0.6398], ["O", 0.4199, 0.2394, 0.7728], ["O", 0.6677, 0.5002, 0.8688], ["B", 0.5275, 0.1774, 0.676], ["B", 0.3069, 0.3644, 0.8701], ["O", 0.7877, 0.3834, 0.5081], ["O", 0.097, 0.8339, 0.8769], ["O", 0.4343, 0.0981, 0.6694], ["O", 0.9501, 0.7541, 0.8375], ["O", 0.8754, 0.3848, 0.5884], ["O", 0.425, 0.3235, 0.975], ["B", 0.5193, 0.9758, 0.7629], ["O", 0.6036, 0.4064, 0.8082], ["B", 0.6108, 0.6119, 0.5668], ["B", 0.9188, 0.4684, 0.6179], ["B", 0.1296, 0.5716, 0.4706], ["O", 0.3087, 0.6449, 0.9159], ["O", 0.0431, 0.7319, 0.9407], ["B", 0.0831, 0.9483, 0.8941], ["O", 0.5415, 0.2207, 0.7145], ["O", 0.5292, 0.8647, 0.8472], ["O", 0.3776, 0.3733, 0.5223], ["O", 0.895, 0.852, 0.9849], ["Al", 0.7279, 0.9, 0.7295], ["O", 0.3855, 0.4504, 0.8967], ["O", 0.6833, 0.5304, 0.5582], ["B", 0.4376, 0.915, 0.8263], ["O", 0.1378, 0.6348, 0.9905], ["O", 0.208, 0.4919, 0.6783], ["B", 0.9573, 0.9716, 0.4935], ["O", 0.4726, 0.4716, 0.4517], ["O", 0.8448, 0.6422, 0.9046], ["O", 0.4068, 0.5829, 0.7217], ["O", 0.8833, 0.3871, 0.4239], ["O", 0.4992, 0.6311, 0.8857], ["Al", 0.5098, 0.2849, 0.8153], ["O", 0.2698, 0.0439, 0.7109], ["O", 0.1232, 0.1327, 0.5679], ["O", 0.5935, 0.8519, 0.6373], ["O", 0.169, 0.2783, 0.6186], ["O", 0.1155, 0.2621, 0.6985], ["O", 0.8474, 0.8397, 0.7625], ["B", 0.1418, 0.1655, 0.6068], ["O", 0.0161, 0.9454, 0.8168], ["Al", 0.609, 0.1175, 0.4822], ["O", 0.2255, 0.5049, 0.4611], ["Al", 0.8336, 0.4808, 0.5473], ["Al", 0.3425, 0.4097, 0.4749], ["O", 0.6357, 0.9498, 0.7675], ["O", 0.5491, 0.9701, 0.9486], ["O", 0.4306, 0.8116, 0.9731], ["Al", 0.9742, 0.7112, 0.8901], ["O", 0.487, 0.234, 0.5889], ["O", 0.4641, 0.9319, 0.5662], ["B", 0.263, 0.8164, 0.8027], ["B", 0.932, 0.7478, 0.7505], ["Al", 0.3301, 0.3637, 0.9383], ["O", 0.1436, 0.1466, 0.9833], ["O", 0.1232, 0.6466, 0.5019], ["B", 0.5836, 0.0897, 0.946], ["Al", 0.9771, 0.0005, 0.6414], ["O", 0.4715, 0.9813, 0.7255], ["O", 0.979, 0.4252, 0.649], ["O", 0.0709, 0.5203, 0.8167], ["B", 0.4389, 0.9288, 0.9603], ["O", 0.045, 0.0384, 0.5105], ["B", 0.1292, 0.4725, 0.7766], ["Al", 0.9984, 0.7137, 0.6111], ["O", 0.905, 0.1736, 0.9216], ["O", 0.8033, 0.0102, 0.7036], ["Al", 0.293, 0.4733, 0.7274]]}, "structure_after_r2scan": {"lattice_angstrom": [[11.106, 0.0, 0.0], [0.0, 11.106, 0.0], [0.0, 0.0, 33.704]], "sites_fractional": [["Si", 0.0227, 0.0151, 0.4133], ["Ge", 0.2273, 0.2313, 0.4119], ["Si", 0.9735, 0.4904, 0.4098], ["Ge", 0.2841, 0.7802, 0.4013], ["Si", 0.4845, 0.9846, 0.4102], ["Ge", 0.774, 0.274, 0.4125], ["Si", 0.5312, 0.5136, 0.4132], ["Ge", 0.7359, 0.7376, 0.431], ["Si", 0.1159, 0.3768, 0.3705], ["Ge", 0.3765, 0.1256, 0.3689], ["Si", 0.1163, 0.8766, 0.3698], ["Ge", 0.389, 0.6156, 0.3708], ["Si", 0.6265, 0.376, 0.3707], ["Ge", 0.8804, 0.1214, 0.3729], ["Si", 0.6305, 0.8666, 0.3726], ["Ge", 0.8614, 0.6405, 0.3715], ["Si", 0.0006, 0.2484, 0.3301], ["Ge", 0.2478, 0.0002, 0.329], ["Si", 0.9995, 0.7456, 0.33], ["Ge", 0.2458, 0.4998, 0.3307], ["Si", 0.5044, 0.2508, 0.33], ["Ge", 0.7455, 0.9997, 0.3313], ["Si", 0.5061, 0.7532, 0.3301], ["Ge", 0.7491, 0.5025, 0.3298], ["Si", 0.1223, 0.125, 0.2883], ["Ge", 0.3778, 0.375, 0.2883], ["Si", 0.1223, 0.625, 0.2883], ["Ge", 0.3778, 0.875, 0.2883], ["Si", 0.6223, 0.125, 0.2883], ["Ge", 0.8778, 0.375, 0.2883], ["Si", 0.6223, 0.625, 0.2883], ["Ge", 0.8778, 0.875, 0.2883], ["Si", 0.0027, 0.0, 0.2471], ["Ge", 0.2472, 0.25, 0.2471], ["Si", 0.0027, 0.5, 0.2471], ["Ge", 0.2472, 0.75, 0.2471], ["Si", 0.5027, 0.0, 0.2471], ["Ge", 0.7472, 0.25, 0.2471], ["Si", 0.5027, 0.5, 0.2471], ["Ge", 0.7472, 0.75, 0.2471], ["Si", 0.1223, 0.375, 0.2059], ["Ge", 0.3778, 0.125, 0.2059], ["Si", 0.1223, 0.875, 0.2059], ["Ge", 0.3778, 0.625, 0.2059], ["Si", 0.6223, 0.375, 0.2059], ["Ge", 0.8778, 0.125, 0.2059], ["Si", 0.6223, 0.875, 0.2059], ["Ge", 0.8778, 0.625, 0.2059], ["Si", 0.0027, 0.25, 0.1648], ["Ge", 0.2472, 0.0, 0.1648], ["Si", 0.0027, 0.75, 0.1648], ["Ge", 0.2472, 0.5, 0.1648], ["Si", 0.5027, 0.25, 0.1648], ["Ge", 0.7472, 0.0, 0.1648], ["Si", 0.5027, 0.75, 0.1648], ["Ge", 0.7472, 0.5, 0.1648], ["Si", 0.1223, 0.125, 0.1236], ["Ge", 0.3778, 0.375, 0.1236], ["Si", 0.1223, 0.625, 0.1236], ["Ge", 0.3778, 0.875, 0.1236], ["Si", 0.6223, 0.125, 0.1236], ["Ge", 0.8778, 0.375, 0.1236], ["Si", 0.6223, 0.625, 0.1236], ["Ge", 0.8778, 0.875, 0.1236], ["Si", 0.0048, 0.9984, 0.0808], ["Ge", 0.2484, 0.2505, 0.0849], ["Si", 0.9943, 0.5038, 0.082], ["Ge", 0.2453, 0.7528, 0.081], ["Si", 0.5033, 0.0012, 0.0833], ["Ge", 0.7493, 0.249, 0.0809], ["Si", 0.5014, 0.4989, 0.0841], ["Ge", 0.7559, 0.7419, 0.0814], ["Si", 0.1138, 0.3687, 0.0464], ["Ge", 0.3816, 0.1317, 0.0446], ["Si", 0.1195, 0.8737, 0.0366], ["Ge", 0.3798, 0.6221, 0.043], ["Si", 0.6206, 0.3796, 0.0429], ["Ge", 0.8872, 0.1307, 0.0379], ["Si", 0.621, 0.869, 0.0442], ["Ge", 0.881, 0.623, 0.0337], ["Si", 0.0316, 0.2401, 0.9982], ["Ge", 0.2364, 0.0299, 0.0033], ["Si", 0.0063, 0.7502, 0.991], ["Ge", 0.2198, 0.5134, 0.0091], ["Si", 0.5053, 0.2529, 0.0035], ["Ge", 0.7904, 0.9535, 0.0098], ["Si", 0.5127, 0.7365, 0.0039], ["Ge", 0.7111, 0.5223, 0.9979], ["O", 0.1181, 0.0661, 0.6328], ["B", 0.046, 0.8253, 0.8358], ["O", 0.5937, 0.2314, 0.6494], ["O", 0.3523, 0.3219, 0.8372], ["Al", 0.9068, 0.506, 0.7903], ["O", 0.6754, 0.2078, 0.5848], ["Al", 0.8302, 0.2108, 0.5899], ["O", 0.9734, 0.3269, 0.9648], ["O", 0.9576, 0.9468, 0.4494], ["B", 0.9156, 0.3018, 0.9278], ["O", 0.2842, 0.2742, 0.4562], ["O", 0.7136, 0.4538, 0.9524], ["B", 0.4247, 0.2643, 0.7333], ["B", 0.7441, 0.9422, 0.5305], ["O", 0.5956, 0.1619, 0.98], ["O", 0.4452, 0.7319, 0.6778], ["O", 0.7254, 0.9058, 0.8404], ["O", 0.6585, 0.0173, 0.5146], ["B", 0.3849, 0.5848, 0.8988], ["B", 0.3784, 0.0386, 0.6981], ["O", 0.1047, 0.1799, 0.7772], ["B", 0.0307, 0.6454, 0.5297], ["Al", 0.7801, 0.5029, 0.908], ["Al", 0.0973, 0.3597, 0.6575], ["B", 0.4747, 0.0399, 0.5488], ["Al", 0.1586, 0.7142, 0.7382], ["B", 0.1031, 0.5111, 0.8552], ["Al", 0.1344, 0.1012, 0.6843], ["O", 0.2738, 0.7865, 0.764], ["O", 0.3812, 0.8861, 0.4239], ["O", 0.2378, 0.6866, 0.6902], ["B", 0.938, 0.1137, 0.8909], ["B", 0.3711, 0.6615, 0.6984], ["B", 0.8849, 0.0634, 0.7126], ["O", 0.128, 0.7648, 0.812], ["O", 0.8957, 0.1656, 0.5449], ["B", 0.6805, 0.452, 0.83], ["B", 0.0048, 0.1164, 0.5407], ["O", 0.9532, 0.9911, 0.8996], ["O", 0.9504, 0.8433, 0.6284], ["Al", 0.2716, 0.1142, 0.8831], ["O", 0.6424, 0.7707, 0.7049], ["O", 0.8856, 0.1168, 0.6251], ["O", 0.3078, 0.8591, 0.8311], ["O", 0.7264, 0.2306, 0.4619], ["O", 0.0157, 0.7705, 0.7319], ["O", 0.8867, 0.3889, 0.9027], ["O", 0.0338, 0.5717, 0.4431], ["B", 0.5814, 0.2346, 0.6086], ["O", 0.848, 0.9218, 0.5085], ["Al", 0.0643, 0.0956, 0.8198], ["O", 0.8813, 0.6261, 0.7611], ["Al", 0.4635, 0.2888, 0.5419], ["O", 0.1487, 0.5592, 0.7505], ["Al", 0.2518, 0.2441, 0.7972], ["O", 0.4492, 0.1234, 0.5235], ["O", 0.5656, 0.1785, 0.8437], ["O", 0.5388, 0.7149, 0.5686], ["O", 0.942, 0.563, 0.5234], ["O", 0.1842, 0.4252, 0.862], ["O", 0.212, 0.4649, 0.9572], ["O", 0.5382, 0.0679, 0.4437], ["O", 0.6467, 0.7077, 0.844], ["B", 0.628, 0.8344, 0.8416], ["O", 0.0392, 0.722, 0.5599], ["O", 0.071, 0.5878, 0.8862], ["B", 0.7088, 0.3144, 0.4959], ["O", 0.4202, 0.0757, 0.8841], ["O", 0.6066, 0.138, 0.9105], ["B", 0.1741, 0.6014, 0.6651], ["Al", 0.5914, 0.8538, 0.5909], ["O", 0.3411, 0.3258, 0.7137], ["Al", 0.8519, 0.8716, 0.8143], ["O", 0.6096, 0.6457, 0.9854], ["O", 0.3333, 0.0019, 0.9619], ["O", 0.2725, 0.2696, 0.9017], ["O", 0.796, 0.4529, 0.8199], ["O", 0.8883, 0.5747, 0.603], ["B", 0.5927, 0.6225, 0.8659], ["O", 0.9974, 0.4019, 0.7627], ["O", 0.4198, 0.9831, 0.7895], ["O", 0.1642, 0.0207, 0.9039], ["O", 0.7215, 0.8806, 0.5638], ["O", 0.1246, 0.1123, 0.4237], ["Al", 0.1539, 0.6156, 0.9344], ["O", 0.6236, 0.6179, 0.4255], ["O", 0.5954, 0.2792, 0.5091], ["B", 0.5291, 0.1269, 0.8774], ["B", 0.5633, 0.7781, 0.6748], ["O", 0.9709, 0.16, 0.8558], ["Al", 0.0106, 0.2537, 0.7428], ["O", 0.2134, 0.3891, 0.7769], ["O", 0.2158, 0.13, 0.8347], ["O", 0.9933, 0.0275, 0.6929], ["O", 0.8884, 0.1601, 0.7374], ["O", 0.106, 0.6362, 0.6362], ["O", 0.4051, 0.2367, 0.774], ["O", 0.6558, 0.509, 0.8693], ["B", 0.5168, 0.1874, 0.6765], ["B", 0.2931, 0.3674, 0.8702], ["O", 0.7853, 0.3912, 0.509], ["O", 0.0818, 0.8365, 0.8785], ["O", 0.4268, 0.1072, 0.6673], ["O", 0.932, 0.7563, 0.8399], ["O", 0.8599, 0.3756, 0.5891], ["O", 0.4154, 0.3277, 0.9756], ["B", 0.5001, 0.9659, 0.7586], ["O", 0.5861, 0.409, 0.8105], ["B", 0.6099, 0.6289, 0.5625], ["B", 0.9044, 0.4598, 0.6174], ["B", 0.1338, 0.5776, 0.469], ["O", 0.297, 0.6483, 0.9156], ["O", 0.0307, 0.733, 0.9424], ["B", 0.0699, 0.9515, 0.8954], ["O", 0.5272, 0.2227, 0.7161], ["O", 0.5133, 0.8739, 0.8439], ["O", 0.3702, 0.3921, 0.523], ["O", 0.8868, 0.8532, 0.9868], ["Al", 0.7128, 0.8853, 0.7301], ["O", 0.3777, 0.4548, 0.8966], ["O", 0.6811, 0.5445, 0.556], ["B", 0.4179, 0.9086, 0.8215], ["O", 0.1345, 0.6401, 0.9911], ["O", 0.1916, 0.4804, 0.6768], ["B", 0.942, 0.974, 0.4904], ["O", 0.4682, 0.4429, 0.4475], ["O", 0.8298, 0.6469, 0.9082], ["O", 0.388, 0.5679, 0.7222], ["O", 0.8801, 0.3887, 0.4246], ["O", 0.4868, 0.6389, 0.8851], ["Al", 0.4948, 0.2851, 0.8159], ["O", 0.2593, 0.0394, 0.7056], ["O", 0.1004, 0.1294, 0.5659], ["O", 0.5913, 0.8324, 0.6401], ["O", 0.1417, 0.2741, 0.6171], ["O", 0.0948, 0.2538, 0.6977], ["O", 0.8332, 0.8312, 0.7638], ["B", 0.1184, 0.1608, 0.6049], ["O", 0.0022, 0.9449, 0.8178], ["Al", 0.5977, 0.1293, 0.4868], ["O", 0.2353, 0.5226, 0.4568], ["Al", 0.833, 0.487, 0.5496], ["Al", 0.3353, 0.414, 0.4747], ["O", 0.6139, 0.9349, 0.7662], ["O", 0.5439, 0.9745, 0.9518], ["O", 0.4268, 0.8124, 0.974], ["Al", 0.9586, 0.7134, 0.8916], ["O", 0.4748, 0.2685, 0.5918], ["O", 0.4802, 0.9601, 0.5748], ["B", 0.2409, 0.8066, 0.8018], ["B", 0.9149, 0.7375, 0.7507], ["Al", 0.3228, 0.3686, 0.938], ["O", 0.1377, 0.1479, 0.9844], ["O", 0.1256, 0.6468, 0.5015], ["B", 0.5796, 0.0924, 0.9459], ["Al", 0.9611, 0.9908, 0.6399], ["O", 0.4611, 0.9766, 0.7202], ["O", 0.9578, 0.4239, 0.6508], ["O", 0.054, 0.5172, 0.817], ["B", 0.4334, 0.9305, 0.9614], ["O", 0.0258, 0.046, 0.5068], ["B", 0.1116, 0.465, 0.7765], ["Al", 0.9905, 0.7068, 0.6086], ["O", 0.898, 0.1806, 0.9225], ["O", 0.788, 0.9961, 0.7045], ["Al", 0.272, 0.4609, 0.7266]]}, "definitions": "The barrier for holes is the channel's valence edge less the insulator's, and that for electrons is the insulator's conduction edge less the channel's. By our own rule, the glass's valence edge passes over one filled level for every 20 anions, which in oxides usually puts it 0.2 to 0.7 eV under the highest, and with nitrogen can put it further. Its conduction edge passes over up to as many empty levels that are spread over fewer than ten atoms.", "run_times": ["r²SCAN and HSE06 on the channel's crystal in our DFT code (8 atoms): 40 s on 16 vCPUs (AMD EPYC).", "melt, quench and vibrations of the glass with PET-MAD, 6 runs (125 atoms): 2,730 to 4,845 s each on 4 vCPUs (AMD EPYC).", "r²SCAN relaxation of the glass in our DFT code, 6 runs (125 atoms): 120 to 436 s each on 16 vCPUs (AMD EPYC, Intel Xeon).", "levels of the glass in our DFT code, once with HSE06 and twice with dielectric-dependent PBE0, 6 runs (125 atoms): 251 to 324 s each on 16 vCPUs (AMD EPYC, Intel Xeon).", "melt and quench of the insulator on the channel with PET-MAD, 10 runs (254 atoms): 1,006 to 1,495 s each on 16 vCPUs (AMD EPYC).", "r²SCAN relaxation of the stack in our DFT code, 10 runs (254 atoms): 217 to 470 s each on 16 vCPUs (AMD EPYC, Intel Xeon)."]}